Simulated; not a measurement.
{"formula": "MnRhPdAl", "space_group": "I-4m2", "property": "relaxed structure and formation energy", "method": {"name": "r²SCAN", "program": "dft", "known_error": "On magnetic metals in our tests, it missed measured formation enthalpies by 0.08 eV per atom and volumes by 2% on average. Its competing phases and elements may have used any of our builds. Put on one zero, their energies agreed within 0.13 meV per atom in nine of ten, but about one magnetic run in fifty ended in another state."}, "notes": ["A learned potential took the relaxation's first steps, and DFT finished it. No distortion of lower symmetry was looked for, except any that an order of spins or orbitals brings, so the crystal may be unstable against one.", "The hull is built from a list of measured and predicted phases of these elements, in the same method. Most of those were relaxed by a learned potential and then loosely by DFT, which in a few left the potential's cell as it was.", "In our tests the cohesive energies of 22 transition metals missed by 0.4 eV per atom on average, and a compound carries its elements' errors in proportion.", "The states at the Fermi level are averaged over about 0.1 eV.", "Our list of phases has no other structure of this formula, so none was compared.", "r²SCAN can give a metal moments that are too large, or that the real one lacks, and can choose the wrong order."], "caution": "Some of these results are doubtful; see the notes after them.", "structure": {"cell": {"a": 4.15, "c": 6.507}, "sites": [["Mn", "2a", 0, 0, 0], ["Rh", "2c", 0, 0.5, 0.25], ["Pd", "2d", 0, 0.5, 0.75], ["Al", "2b", 0, 0, 0.5]], "relaxed_in": "r²SCAN", "before_relaxation": {"source": "a calculated one from the Alexandria database", "space_group": "F-43m", "cell": {"a": 6.11}, "sites": [["Mn", "4a", 0, 0, 0], ["Rh", "4c", 0.25, 0.25, 0.25], ["Pd", "4d", 0.75, 0.75, 0.75], ["Al", "4b", 0.5, 0.5, 0.5]]}}, "values": {"formation_energy_eV_per_atom": -0.79, "energy_above_hull_meV_per_atom": 65, "cohesive_energy_eV_per_atom": 4.88, "band_gap_eV": 0.0, "states_at_fermi_level_per_eV_per_atom": 0.15, "unenhanced_sommerfeld_coefficient_mJ_per_K2_per_mol_of_atoms": 0.36, "density_g_per_cm3": 8.63, "volume_Å3_per_atom": 14.01, "magnetic_order": "antiferromagnetic", "kind_of_order_is_decided_in_this_method": true, "net_moment_μB_per_formula_unit": 0.0, "dimensions_of_bonding": 3, "is_polar": false, "nearest_neighbours_Å": {"Mn–Pd": 2.64, "Mn–Rh": 2.64, "Rh–Al": 2.64}, "neighbours": {"Mn": "4 Rh at 2.64 Å, 4 Pd at 2.64 Å and 4 Al at 2.93 Å", "Rh": "4 Mn at 2.64 Å, 4 Al at 2.64 Å and 4 Pd at 2.93 Å", "Pd": "4 Mn at 2.64 Å, 4 Al at 2.64 Å and 4 Rh at 2.93 Å", "Al": "4 Rh at 2.64 Å, 4 Pd at 2.64 Å and 4 Mn at 2.93 Å"}, "lowest_mixture_of_other_formulas": [{"formula": "RhAl", "space_group": "Pm-3m", "share_of_atoms": 0.5, "formation_energy_eV_per_atom": -1.167, "structure_is_from": "the Materials Project"}, {"formula": "MnPd", "space_group": "P4/mmm", "share_of_atoms": 0.5, "formation_energy_eV_per_atom": -0.544, "structure_is_from": "the Materials Project"}], "energy_above_that_mixture_meV_per_atom": 65}, "notes_on_the_results": {"notes": ["The crystal's relaxation began in space group F-43m with 4 atoms in the primitive cell, and didn't keep that symmetry.", "The formation energy is relative to antiferromagnetic δ-Mn (lower in r²SCAN than its usual form), fcc Rh, fcc Pd (ferromagnetic in r²SCAN, unlike the real metal; the moments lower that metal by about 10 meV per Pd atom) and fcc Al.", "Against the structure on which the magnetic orders were first compared, the lowest one's relaxation strains the crystal by up to 6.9%.", "Its electrons could fill whole bands, but these overlap the next by at least 1.60 eV."]}, "run_times": {"relaxation_and_ground_state": ["The learned potential PET-OMat, first guess at the structure, which DFT may not use (4 atoms): 10 s on 4 vCPUs (AMD EPYC).", "r²SCAN single point, 8 runs (spin-polarised): from 5 s (4 atoms, 8×8×8 k-mesh, light settings) to 29 s (16 atoms, 128 k-points, light settings) on 4 vCPUs, summing to 96 s.", "r²SCAN single point (8 atoms, 2,048 k-points, spin-polarised): 28 s on 16 vCPUs (AMD EPYC).", "r²SCAN relaxation (4 atoms, 9×9×9 k-mesh, spin-polarised, 4 steps): 14 s on 4 vCPUs (Intel Xeon).", "r²SCAN relaxation, 4 runs (spin-polarised): from 12 s (4 atoms, 16×16×16 k-mesh, 4 steps) to 31 s (8 atoms, 2,048 k-points, 4 steps) on 16 vCPUs (AMD EPYC), summing to 72 s.", "r²SCAN single point with band energies (8 atoms, 2,048 k-points, bands at 186 k-points, spin-polarised): 19 s on 16 vCPUs (AMD EPYC).", "Together these used 40 vCPU-minutes."]}}